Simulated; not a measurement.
{"formula": "BaTaSbS6", "space_group": "P312", "property": "effective masses", "method": {"name": "r²SCAN+rVV10 without spin–orbit coupling or phonons, as the bare bands' conductivity masses, averaged over each edge's carriers at 300 K", "program": "The DFT code and BoltzTraP2 26.3.1"}, "notes": ["A carrier's mass is the harmonic mean over directions.", "The distance to the next band is the least at one k-point, among the states within 0.1 eV of the edge.", "Spin–orbit coupling on its heavy atoms can change the masses markedly.", "Coordinates of k are in the reciprocal axes of the conventional cell."], "caution": "Some of these results are doubtful; see the notes after them.", "values": {"electron_mass_mₑ": 0.37, "electron_masses_by_direction_mₑ": {"in the ab plane": 0.27, "along c": 1.3}, "electron_density_of_states_mass_mₑ": 0.42, "effective_density_of_conduction_states_at_300_K_per_cm3": 6.9e+18, "conduction_bottom_at": "Γ", "distance_to_the_next_conduction_band_eV": 1.8, "hole_mass_mₑ": 1.7, "hole_masses_by_direction_mₑ": {"in the ab plane": 1.8, "along c": 1.6}, "hole_density_of_states_mass_mₑ": 3.3, "effective_density_of_valence_states_at_300_K_per_cm3": 1.5e+20, "valence_top_at": "near k = (0, 0, 0.39)", "distance_to_the_next_valence_band_eV": 0.0}, "structure": {"cell": {"a": 6.476, "c": 6.702}, "sites": [["Ba", "1a", 0, 0, 0], ["Ta", "1d", "1/3", "2/3", 0.5], ["Sb", "1f", "2/3", "1/3", 0.5], ["S", "6l", 0.0081, 0.3941, 0.7165]], "relaxed_in": "r²SCAN+rVV10", "starting_structure": "a calculated one from the Alexandria database"}, "ground_state": {"method": "r²SCAN+rVV10", "program": "dft", "energy_above_hull_meV_per_atom": 97, "magnetic_order": "none"}, "notes_on_the_results": {"notes": ["The gap of these bands, 0.50 eV, is well under HSE06's with spin–orbit coupling, 0.89, so a light band's mass is probably too light.", "The remaining notes are on the crystal's structure and ground state.", "In r²SCAN+rVV10, a gap as narrow as this crystal's is often half the real one, or less."], "on_the_method": {"known_error": "These bands' gap is far from HSE06's, which our tests don't cover, and a light band's mass can then be off by a factor of two or more."}}, "run_times": {"this_property": ["r²SCAN+rVV10 single point with band energies, 3 runs (9 atoms, 5×5×5 k-mesh): from 11 s (bands at 1 k-point) to 19 s (bands at 43 k-points) on 4 vCPUs (AMD EPYC), summing to 45 s.", "r²SCAN+rVV10 single point with band energies, 4 runs (9 atoms, 5×5×5 k-mesh): from 8 s (bands at 251 k-points) to 15 s (bands at 320 k-points) on 16 vCPUs (AMD EPYC), summing to 48 s.", "BoltzTraP2, band interpolation and Boltzmann transport (9 atoms, 4 bands, 535 irreducible k-points): 19 s on 4 vCPUs (Intel Xeon).", "Together these used 17 vCPU-minutes."]}}